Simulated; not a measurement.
{"formula": "CsRbI2", "space_group": "P4/mmm", "property": "band gap", "method": {"name": "HSE06, without phonons or spin–orbit coupling, but for the values that name the coupling", "program": "dft"}, "notes": ["The change that spin–orbit coupling makes to the gap is from HSE06 made self-consistent with it."], "values": {"band_gap_eV": 4.75, "gap_type": "indirect", "valence_top_at": "X", "conduction_bottom_at": "Γ", "least_direct_gap_eV": 4.93, "least_direct_gap_at": "Γ", "band_gap_with_spin_orbit_eV": 4.57, "gap_type_with_spin_orbit": "direct, or nearly so", "least_direct_gap_with_spin_orbit_eV": 4.57}, "structure": {"cell": {"a": 4.447, "c": 8.933}, "sites": [["Cs", "1a", 0, 0, 0], ["Rb", "1b", 0, 0, 0.5], ["I", "2h", 0.5, 0.5, 0.2594]], "relaxed_in": "r²SCAN+rVV10", "starting_structure": "a calculated one from the Alexandria database"}, "ground_state": {"method": "r²SCAN+rVV10", "program": "dft", "energy_above_hull_meV_per_atom": 3, "band_gap_eV": 4.39, "band_gap_with_spin_orbit_eV": 4.24, "magnetic_order": "none"}, "notes_on_the_results": {"on_the_method": {"known_error": "In our tests on ten ionic halides to which it gave 4 to 6 eV, HSE06 was 1.1 to 2.6 eV narrower than the measured band gap."}}, "run_times": {"this_property": ["HSE06 single point with band energies, 2 runs (4 atoms): 4 s (18 k-points, bands at 2 k-points) and 10 s (75 k-points, bands at 6 k-points) on 16 vCPUs (AMD EPYC).", "HSE06+SOC single point with band energies (4 atoms, 18 k-points, bands at 2 k-points): 18 s on 16 vCPUs (AMD EPYC).", "Together these used 8.5 vCPU-minutes."]}}